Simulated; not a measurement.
{"formula": "MgSb2F12", "space_group": "C2", "property": "lattice thermal conductivity", "of": {"temperature_K": 300}, "method": {"name": "the phonons' Boltzmann equation with three-phonon, four-phonon and isotope scattering, and wave-like tunnelling between branches, on forces from r²SCAN+rVV10", "program": "The DFT code, phono3py 4.13 and FourPhonon 1.3, with our own scripts for the force constants", "known_error": "In our test of r²SCAN+rVV10 near 300 K on 14 crystals of layers or chains, and none of molecules, it was typically a factor of 1.4 from the measured value, and mostly too high."}, "notes": ["The crystal is taken as perfectly ordered, and any mixing of its elements on one kind of site, as in a solid solution, would usually lower the conductivity, and greatly if their masses differ widely.", "The conductivity is a mean over directions, for the perfect lattice as it is at 0 K, whether or not that survives to this temperature.", "The force constants were fitted to the forces in 142 randomly displaced supercells, with Born charges found by perturbation theory with r²SCAN.", "The strongest bonds set the cubic forces' share, which says little of a loosely held atom.", "The carriers' medians are weighted by the heat that each mode carries, and that of the free path needn't be the product of the other two. These medians follow whichever modes still carry the heat, so more scattering can raise them.", "Branches are counted from the lowest at each wavevector.", "The phonons' mesh has 550 wavevectors, and a listed mode's share of the heat is that of all its equivalent wavevectors together. The modes nearest Γ also stand for the longer waves that the mesh misses, so their shares, and those of the lowest frequencies, depend on the mesh.", "Tunnelling between branches is in the conductivity, and is left out of the shares of the heat and of the medians.", "An element's sites are numbered in the order in which the structure lists them.", "Wavevectors q are in the reciprocal axes of the conventional cell.", "The values leave out spin–orbit coupling.", "The remaining notes are on the crystal's structure and ground state.", "The gap of a halide in r²SCAN+rVV10 is typically 25 to 35% too narrow, by our tests."], "caution": "Some of these results are doubtful; see the notes after them.", "structure": {"cell": {"a": 4.894, "b": 8.456, "c": 9.285, "beta": 100.61}, "sites": [["Mg", "2a", 0, 0, 0], ["Sb", "4c", 0.0932, 0.6668, 0.2653], ["F", "4c", 0.0931, 0.8254, 0.8723], ["F", "4c", 0.1255, 0.5188, 0.872], ["F", "4c", 0.1487, 0.1558, 0.8724], ["F", "4c", 0.1986, 0.6712, 0.6326], ["F", "4c", 0.202, 0.3289, 0.6339], ["F", "4c", 0.2149, 0.0009, 0.6329]], "relaxed_in": "r²SCAN+rVV10", "starting_structure": "a guess, made by putting other elements into another crystal's structure, and relaxing or resizing it with learned potentials"}, "values": {"conductivity_W_per_m_K": 1.8, "conductivity_by_axis_W_per_m_K": {"a": 2.3, "b": null, "c": null}, "principal_conductivities_W_per_m_K": [null, null, 2.3], "isotopically_pure_conductivity_W_per_m_K": 1.8, "conductivity_in_100_nm_grains_W_per_m_K": 1.5, "frequency_below_which_heat_is_carried_in_100_nm_grains_cm-1": {"50%": 55, "90%": 214}, "percent_of_heat_by_the_lowest_three_branches_in_100_nm_grains": 75, "lattice_thermal_diffusivity_mm2_per_s": 0.67, "isochoric_heat_capacity_MJ_per_m3_K": 2.63, "heat_carriers": {"median_free_path_nm": 10, "median_speed_km_per_s": 2.0, "median_lifetime_ps": 5.0, "percent_of_heat_capacity_that_carries_half_the_heat": 1.5}, "frequency_below_which_heat_is_carried_cm-1": {"50%": 51, "90%": 188}, "percent_of_heat_by_frequency_cm-1": {"0 to 50": 50, "50 to 100": 37, "100 to 150": 3, "150 to 200": 1, "200 to 250": 3, "250 to 300": 3, "over 300": 3}, "percent_of_heat_by_branch": {"1": 25, "2": 27, "3": 26, "4": 4, "5": 3, "6": 1, "7 to 45": 13}, "modes_that_carry_the_most_heat": [{"branch": 3, "at": "q = (0, 1/5, 0)", "equivalent_wavevectors": 2, "frequency_cm-1": 29, "speed_km_per_s": 3.5, "lifetime_ps": 16, "percent_of_heat": 2.3}, {"branch": 3, "at": "q = (1/11, 1/5, 0)", "equivalent_wavevectors": 4, "frequency_cm-1": 35, "speed_km_per_s": 3.4, "lifetime_ps": 11, "percent_of_heat": 2.2}, {"branch": 3, "at": "q = (1/11, 0, 0)", "equivalent_wavevectors": 2, "frequency_cm-1": 23, "speed_km_per_s": 3.6, "lifetime_ps": 18, "percent_of_heat": 1.9}, {"branch": 2, "at": "q = (1/11, 0, 0)", "equivalent_wavevectors": 2, "frequency_cm-1": 14, "speed_km_per_s": 2.3, "lifetime_ps": 37, "percent_of_heat": 1.6}, {"branch": 2, "at": "q = (1/11, 1/5, 0)", "equivalent_wavevectors": 4, "frequency_cm-1": 24, "speed_km_per_s": 2.4, "lifetime_ps": 13, "percent_of_heat": 1.3}, {"branch": 3, "at": "q = (0, 1/5, 1/5)", "equivalent_wavevectors": 4, "frequency_cm-1": 33, "speed_km_per_s": 2.9, "lifetime_ps": 7.9, "percent_of_heat": 1.2}, {"branch": 3, "at": "q = (0, 0, 1/5)", "equivalent_wavevectors": 2, "frequency_cm-1": 25, "speed_km_per_s": 3.2, "lifetime_ps": 11, "percent_of_heat": 1.2}, {"branch": 2, "at": "q = (0, 1/5, 1/5)", "equivalent_wavevectors": 4, "frequency_cm-1": 24, "speed_km_per_s": 2.2, "lifetime_ps": 13, "percent_of_heat": 1.1}], "heat_capacity_weighted_anharmonic_linewidth_percent_of_frequency": 2.8, "cubic_forces_at_classical_thermal_displacements_percent_of_harmonic": 17, "four_phonon_percent_of_heat_carrying_phonons_scattering": 13, "tunnelling_percent_of_conductivity": 16}, "ground_state": {"method": "r²SCAN+rVV10", "program": "dft", "energy_above_hull_meV_per_atom": 9, "magnetic_order": "none"}, "notes_on_the_results": {"notes": ["The direction of the lowest principal value lies 1° from the normal to a and b.", "The lowest value by direction isn't settled, since much of it is tunnelling between modes, which this method overestimates across weakly bound layers or chains. So only the highest counts as a value.", "The conductivity would be 16% higher without four-phonon scattering, and 2% lower in the relaxation-time approximation.", "Our own correction for the longest sound waves, which phono3py's mesh samples poorly, gives 9% of the conductivity.", "The grains' walls are taken to scatter every phonon. The conductivity in grains includes 0.28 W/(m K) of tunnelling, which was calculated again with the walls' scattering added to the modes' widths.", "Tunnelling isn't calculated again for the mean values without four-phonon scattering and with one isotope of each element, but is held at 0.28 W/(m K).", "By the fitted force constants, the lowest optical mode at Γ is 66 cm⁻¹, moving the atoms mostly along b, with 52% of its kinetic energy on F (12% on F5 and 12% on F6) and 48% on Sb; and the lowest mode of the waves that double the cell, at q = (0, 0, 1/2), is 21 cm⁻¹, moving the atoms mostly along b, with 49% of its kinetic energy on Sb and 45% on F. Under 40 cm⁻¹ the fit can be off by tens of cm⁻¹, and can hide a weak instability. A mode can be low because its atoms are heavy, so these shares needn't show which atom is held most loosely.", "A separate calculation of its harmonic spectrum, by frozen waves, found no imaginary mode at its own wavevectors.", "The remaining notes are on the crystal's structure and ground state.", "The crystal's relaxation began in space group P1 with 15 atoms in the primitive cell, and ended within 0.03 Å of the higher symmetry of space group C2.", "The crystal lies 9 meV per atom above another structure of this formula, one built by analogy with a form of MnSb₂F₁₂, in space group P-1."]}, "run_times": {"this_property": ["Drawing of randomly displaced supercells: 3 s on 4 vCPUs (AMD EPYC).", "r²SCAN+rVV10 single point, 132 runs: from 4 s (45 atoms, 2×2×2 k-mesh) to 31 s (75 atoms, 2×2×2 k-mesh) on 16 vCPUs, summing to 18 min.", "r²SCAN+rVV10 single point, 14 runs (45 atoms, 6 k-points): 16 to 35 s each on 4 vCPUs (Intel Xeon), summing to 6.2 min.", "r²SCAN DFPT permittivity and Born charges with their ground state (15 atoms, 60 k-points, further k-points of its own for the field's response): 9 s on 16 vCPUs (AMD EPYC).", "phono3py and FourPhonon, phonon Boltzmann transport with three-phonon scattering and randomly sampled four-phonon processes, after a fit of force constants to given forces (15 atoms, 550 three-phonon q-points): 9.7 min on 16 vCPUs (Intel Xeon).", "Together these used 7.7 vCPU-hours."]}}